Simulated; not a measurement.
{"formula": "Cd2SnO4", "space_group": "Pbam", "property": "the gap's shift by zero-point motion and by warming, and its slope", "method": {"name": "the gap with temperature, starting from the crystal as relaxed in r²SCAN", "program": "VASP 6.6.1; our DFT code; the learned potential PET-OMAD; the learned potential PET-MAD", "settings": {"functional": "r2SCAN"}, "run_in": "r²SCAN", "by_quantity": ["band gap: r²SCAN's gap plus its shift to 300 K, by r²SCAN's harmonic phonons, and in part a learned potential's expansion of a structure that it relaxed and DFT didn't", "slope of the gap with temperature, zero-point shift of the gap: r²SCAN's harmonic phonons, and in part a learned potential's expansion of a structure that it relaxed and DFT didn't"], "in_general": "Second-order perturbation theory (Allen, Heine and Cardona, non-adiabatic) shifts the ground state's band edges by PBEsol's or r²SCAN's harmonic phonons, corrected for long polar waves. Thermal expansion comes from a learned potential, which relaxes the crystal itself, and its effect from the ground state's method. Anharmonicity, spin–orbit coupling and excitons are omitted. PBE's zero-point shifts mostly lie within 25% of measured ones (Miglio and others, 2020), and slopes are usually too gentle. A run that names no functional takes r²SCAN where the tool allows that for the crystal, and otherwise PBEsol. In our tests on 15 crystals, r²SCAN's zero-point shifts were 40% over measured ones at the median. PBEsol's shifts are ABINIT's or Quantum ESPRESSO 7.5's, with our own pseudopotentials. r²SCAN's are VASP's, from displaced supercells. Our scripts join the sums and work out α, the expansion, supercells' force constants and, outside ABINIT, the longest waves."}, "values": {"zero-point_shift_of_the_gap_with_r²SCAN's_phonons_in_meV": -2806, "shift_of_the_gap_at_300_K_from_the_static_crystal's_with_r²SCAN's_phonons_in_meV": -5878, "change_of_the_gap_with_temperature_near_300_K_with_r²SCAN's_phonons_in_meV/K": -13.612, "change_of_the_gap_with_temperature_near_300_K_at_a_fixed_lattice_with_r²SCAN's_phonons_in_meV/K": -13.486, "zero-point_shift_of_the_gap_at_a_fixed_lattice_with_r²SCAN's_phonons_in_meV": -2777, "shift_of_the_gap_at_300_K_at_a_fixed_lattice_with_r²SCAN's_phonons_in_meV": -5826, "band_gap_at_300_K_with_r²SCAN's_phonons_in_eV": 0, "Fröhlich_coupling_α_of_the_more_strongly_coupled_carrier_with_r²SCAN's_phonons": null}, "structure": {"cell": {"a": 5.586, "b": 9.935, "c": 3.2}, "sites": [["Cd", "4g", 0.06, 0.3233, 0], ["Sn", "2b", 0, 0, 0.5], ["O", "4g", 0.2343, 0.0408, 0], ["O", "4h", 0.1361, 0.8082, 0.5]], "relaxed_in": "r²SCAN", "starting_structure": "a measured one from the Crystallography Open Database"}, "notes_on_the_results": {"notes": ["The gap with temperature, by the non-adiabatic theory of Allen, Heine and Cardona in VASP, with r²SCAN's electrons and harmonic phonons in the ground state's own cell. Between the ground state's band edges this calculation has a gap of 1.11 eV.", "At a fixed lattice, zero-point motion moves the valence edge (at the zone-boundary point k = (0, 0, 0.5)) by +2570 meV and the conduction edge (at Γ) by −207, and so the gap by −2777. At 300 K these are +5543, −283 and −5826 meV.", "For comparison, the long-range field of polar phonons alone would bind a hole by an amount that can't be said, since its band is flat or falls in some direction, and an electron by 53 meV (α = 0.9, with ⟨√m⟩² = 0.18 electron masses). That is Fröhlich's αħω, with ε∞ = 4.7, ε₀ = 13.2 and a mean polar phonon of 59 meV. The Born charges and ε∞ are by perturbation theory in our DFT code, with r²SCAN.", "The phonons' mean energy is 38 meV. The atoms' root mean square displacements along one axis at 0 and 300 K are, in pm: O 5.5 and 8.2; Cd 3.6 and 7.9; Sn 3.1 and 6.4.", "The thermal expansion is by the quasi-harmonic approximation to first order, in the learned potential PET-OMAD, on a structure that the potential relaxed and DFT didn't. Put on the ground state's own cell, it changes the volume by +0.74% at 0 K and +1.35% at 300 K, by which temperature it has changed a by +0.35%, b by +0.60% and c by +0.40%. In r²SCAN that moves the gap by −29 and −52 meV, with a slope of −0.125 meV/K near 300 K. A second learned potential, PET-MAD, gives its own expansion, likewise of a structure that it relaxed, by which the gap in r²SCAN moves by −27 and −47 meV, with a slope of −0.110 meV/K. Such potentials' expansions are typically 10 to 20% off measurement, and they often err on which axis expands more.", "In all, the gap lies −2806 meV from the static crystal's at 0 K, and −5878 meV at 300 K. Near 300 K it changes by −13.612 meV/K: −13.486 by vibrations and −0.125 by expansion. With r²SCAN's static gap of 1.13 eV, that leaves 0.00 eV at 300 K.", "The phonons were calculated in one supercell, of 84 atoms and with one wave vector for its electrons, and interpolated to a mesh of 14×8×24, with a correction for longer polar waves. Halving that mesh moves the shifts at 0 and 300 K by 4 and 78 meV, and the slope by 0.27 meV/K. Another valley lies close to the valence edge, and may shift differently. With no α for the valence edge, nothing here shows whether a hole would trap itself, which this theory leaves out."], "on_the_method": {"caveats": ["A second learned potential, PET-MAD, gives its own expansion, likewise of a structure that it relaxed, by which the gap in r²SCAN moves by −27 and −47 meV, with a slope of −0.110 meV/K. Such potentials' expansions are typically 10 to 20% off measurement, and they often err on which axis expands more."]}}, "run_times": {"this_calculation": ["Our DFT code, r²SCAN single point, 8 runs (14 atoms): from 7 s (120 k-points) to 11 s (216 k-points) on 4 vCPUs (AMD EPYC), summing to 77 s.", "Our DFT code, r²SCAN DFPT permittivity and Born charges with their ground state (14 atoms, 120 k-points, further k-points of its own for the field's response): 5.5 min on 4 vCPUs (Intel Xeon 6975P-C).", "The learned potential PET-OMAD, relaxation, and quasi-harmonic phonons in supercells (14-atom unit cell): 2.8 min on 4 vCPUs (Intel Xeon).", "Our DFT code, r²SCAN single point with band energies, 5 runs (14 atoms, 60 k-points): from 5 s (bands at 4 k-points) to 8 s (bands at 44 k-points) on 4 vCPUs (AMD EPYC), summing to 34 s.", "Our DFT code, r²SCAN single point with band energies, 4 runs (14 atoms, 60 k-points, bands at 86 k-points): 5 to 18 s each on 16 vCPUs, summing to 35 s.", "The learned potential PET-MAD, relaxation, and quasi-harmonic phonons in supercells (14-atom unit cell): 4.4 min on 4 vCPUs (Intel Xeon)."]}}